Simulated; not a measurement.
{"formula": "LaYO2Te", "space_group": "I4mm", "property": "second-order optical susceptibility", "method": {"name": "r²SCAN perturbation theory to third order, for the electrons at low frequency with the ions held", "program": "The DFT code, with our own scripts for the figures over directions", "known_error": "In our tests on 17 crystals with gaps over 1.5 eV in r²SCAN, a main entry was typically 15% from the one measured with infrared light and at worst 3 times it, in NaNO₂, and small entries were far rougher."}, "notes": ["The response has local fields but no excitons, and keeps r²SCAN's own gap, which is about 2.0 eV on its k-mesh, though a mesh can miss the band edges.", "d is half of χ⁽²⁾, in Voigt's notation with x, y and z along a, b and c. Symmetry, and Kleinman's at low frequency, gives the entries that aren't listed, and all change sign in the inverted crystal.", "A powder's d is Kurtz and Perry's root mean square over orientations, which ignores phase matching. The largest d is a size, without its sign.", "Miller's ratio is the powder's d over the cube of the mean linear susceptibility.", "The values leave out spin–orbit coupling.", "The remaining notes are on the crystal's structure and ground state.", "The gap in r²SCAN is typically 20 to 30% too narrow, by our tests."], "structure": {"cell": {"a": 4.024, "c": 12.85}, "sites": [["La", "2a", 0, 0, 0], ["Y", "2a", 0, 0, 0.3224], ["O", "4b", 0, 0.5, 0.4023], ["Te", "2a", 0, 0, 0.6629]], "relaxed_in": "r²SCAN", "starting_structure": "a calculated one from the Alexandria database"}, "values": {"powder_d_pm_per_V": 1.99, "largest_d_with_pump_and_harmonic_polarised_alike_pm_per_V": 2.77, "light_polarised_for_that_d": "along c", "d_pm_per_V": {"d33": -2.77, "d31": 2.03}, "refractive_indices_for_light_polarised": {"across c": 2.588, "along c": 2.345}, "miller_ratio_pm_per_V": 0.013}, "ground_state": {"method": "r²SCAN", "program": "dft", "energy_above_hull_meV_per_atom": 21, "magnetic_order": "none"}, "run_times": {"this_property": ["r²SCAN DFPT Raman tensors and χ⁽²⁾ with their ground state (5 atoms, 6×6×6 k-mesh, 11×11×11 k-mesh for the density and further k-points of its own for the field's response): 2.9 min on 16 vCPUs (Intel Xeon)."]}}